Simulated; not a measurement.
{"formula": "Ba2H3Br", "space_group": "P-3m1", "property": "elastic stiffness", "method": {"name": "r²SCAN, from the stresses under strains of about 1% with the atoms relaxed, at 0 K", "program": "dft", "known_error": "In our tests of r²SCAN on semiconductors and insulators without moments, the bulk modulus was typically 6% from the measured one (167 crystals), and the shear modulus 4%, mostly too high (57)."}, "notes": ["The constants are the independent ones, in Voigt's notation, with x along a and y in the plane of a and b.", "The first three moduli are a polycrystal's, as Hill's means of Reuss's and Voigt's bounds, and they give the sound speeds and the Debye temperature. The hydrostatic bulk modulus is a single crystal's, in the limit of zero pressure. The minimum conductivity is Cahill's estimate of what vibrations alone would carry in the same solid fully disordered, at high temperature, and isn't the crystal's.", "An elastically stable crystal can still have unstable vibrations.", "The remaining notes are on the crystal's structure and ground state.", "The gap in r²SCAN is typically 20 to 30% too narrow, by our tests."], "values": {"bulk_modulus_GPa": 31.8, "shear_modulus_GPa": 18.1, "young_modulus_GPa": 45.7, "poisson_ratio": 0.26, "elastically_stable": true, "elastic_constants_GPa": {"C11": 63.4, "C12": 21.5, "C13": 16.9, "C33": 50.8, "C44": 18.7, "C14": 8.8}, "density_g_per_cm3": 4.53, "hydrostatic_bulk_modulus_GPa": 31.5, "bulk_modulus_bounds_GPa": [31.5, 32.0], "shear_modulus_bounds_GPa": [16.4, 19.8], "universal_anisotropy_index": 1.1, "bulk_over_shear_modulus": 1.75, "young_moduli_along_x_y_z_GPa": [46.2, 46.2, 44.1], "linear_compressibilities_along_x_y_z_per_TPa": [9.06, 9.06, 13.7], "longitudinal_sound_speed_km_per_s": 3.51, "transverse_sound_speed_km_per_s": 2.0, "mean_sound_speed_km_per_s": 2.22, "debye_temperature_K": 237, "minimum_lattice_thermal_conductivity_W_per_m_K": 0.54}, "structure": {"cell": {"a": 4.457, "c": 7.623}, "sites": [["Ba", "2d", "1/3", "2/3", 0.1967], ["H", "1a", 0, 0, 0], ["H", "2d", "1/3", "2/3", 0.8481], ["Br", "1b", 0, 0, 0.5]], "relaxed_in": "r²SCAN", "starting_structure": "a measured one from the Crystallography Open Database"}, "ground_state": {"method": "r²SCAN", "program": "dft", "energy_above_hull_meV_per_atom": 0, "magnetic_order": "none"}, "run_times": {"this_property": ["r²SCAN relaxation in a fixed cell for the elastic constants, 4 runs (6 atoms, 196 k-points): from 6 s (3 steps) to 7 s (4 steps) on 16 vCPUs (AMD EPYC), summing to 25 s."]}}